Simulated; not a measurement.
{"formula": "BaTe2F10", "space_group": "C2/c", "property": "lattice thermal conductivity", "of": {"temperature_K": 600}, "method": {"name": "the phonons' Boltzmann equation with three-phonon, four-phonon and isotope scattering, and wave-like tunnelling between branches, on forces from r²SCAN+rVV10", "program": "The DFT code, phono3py 4.13 and FourPhonon 1.3, with our own scripts for the force constants", "known_error": "In our tests near 300 K, some in PBEsol, crystals that were too anharmonic for this method or had imaginary modes came out at 0.3 to 4 times the measured value."}, "notes": ["The crystal is taken as perfectly ordered, and any mixing of its elements on one kind of site, as in a solid solution, would usually lower the conductivity, and greatly if their masses differ widely.", "An element's sites are numbered in the order in which the structure lists them.", "Wavevectors q are in the reciprocal axes of the conventional cell.", "The values leave out spin–orbit coupling.", "The remaining notes are on the crystal's structure and ground state.", "The gap of a halide in r²SCAN+rVV10 is typically 25 to 35% too narrow, by our tests."], "caution": "Some of these results are doubtful; see the notes after them.", "values": {"conductivity_W_per_m_K": null}, "structure": {"cell": {"a": 17.112, "b": 4.816, "c": 9.992, "beta": 111.54}, "sites": [["Ba", "4e", 0, 0.04, 0.25], ["Te", "8f", 0.1606, 0.452, 0.5642], ["F", "8f", 0.061, 0.2538, 0.555], ["F", "8f", 0.0737, 0.4389, 0.8695], ["F", "8f", 0.1094, 0.2747, 0.1522], ["F", "8f", 0.1676, 0.0968, 0.4625], ["F", "8f", 0.2024, 0.2612, 0.7485]], "relaxed_in": "r²SCAN+rVV10", "starting_structure": "a calculated one from the Materials Project"}, "ground_state": {"method": "r²SCAN+rVV10", "program": "dft", "energy_above_hull_meV_per_atom": 0, "magnetic_order": "none"}, "notes_on_the_results": {"notes": ["The conductivity isn't settled, since at 600 K the calculated widths of its phonons are on average 13.6% of their frequencies, and we trust this perturbation theory only up to 8%. Without four-phonon scattering, whose calculated rates are unsure once they are so high, the mean width would be 7.8%. The fitted force constants give no imaginary phonon.", "Much of the heat would pass by tunnelling between modes, which this method overestimates in a crystal of weakly bound layers, chains or molecules. The solution itself came to 0.65 W/(m K), as a mean over directions. That and the figures below may be far off, and count as no values. In our tests, crystals that were too anharmonic mostly came out at 0.4 to 0.9 times their measured conductivities, but CuI at 4 times. The force constants were fitted to the forces in 70 randomly displaced supercells, with Born charges found by perturbation theory with r²SCAN.", "By direction, the solution came to 0.58 W/(m K) along a, 0.66 along b and 0.66 along c, and its principal values are 0.57, 0.66 and 0.71. The lowest lies 14° from a. The lowest isn't settled, since much of it is tunnelling between modes, which this method overestimates across weakly bound layers or chains.", "The heat capacity is 2.69 MJ/(m³ K). In displacements as large as classical thermal motion's, the cubic forces are 25% of the harmonic ones. The strongest bonds set that figure, which says little of a loosely held atom. Over all the modes, most of which carry little heat, the phonons' widths are on average 13.6% of their frequencies, and would be 7.8% without four-phonon scattering. Four-phonon collisions make 32% of the scattering of those that carry the heat.", "Half of the heat is carried by phonons below 37 cm⁻¹, and nine tenths below 450, in a spectrum that reaches 627 and whose widest gap runs from 295 to 331. Half is carried by free paths of over 1.6 nm, in modes that hold 1.2% of the heat capacity. Half is carried by phonons that are faster than 1.6 km/s, and half by those that live longer than 1.0 ps. These medians follow whichever modes still carry the heat, so more scattering can raise them.", "By frequency, in steps of 100 cm⁻¹ from zero, the shares of the heat are 76, 6, 4, 2, 6 and 6%, with 1% above 600. By branch, counted from the lowest at each wavevector, the first 6 carry 22, 21, 13, 6, 3 and 2%, and the other 72 together 33%.", "These are the 8 modes with the largest shares of the heat on this mesh of 270 wavevectors, each with its number of equivalent wavevectors, its frequency, speed and lifetime, and their joint share: branch 1 at q = (0, 0, 1/5), ×2, 13 cm⁻¹, 2.4 km/s, 8.2 ps, 3.0%; branch 3 at q = (0, 0, 1/5), ×2, 21 cm⁻¹, 3.0 km/s, 4.7 ps, 2.7%; branch 2 at q = (1/3, 0, 0), ×2, 15 cm⁻¹, 2.1 km/s, 8.4 ps, 2.3%; branch 3 at q = (1/3, 0, 0), ×2, 23 cm⁻¹, 3.1 km/s, 3.7 ps, 2.1%; branch 3 at q = (1/3, 0, −1/5), ×2, 27 cm⁻¹, 3.1 km/s, 2.9 ps, 1.8%; branch 2 at q = (1/3, 1/9, 0), ×4, 21 cm⁻¹, 2.0 km/s, 3.6 ps, 1.6%; branch 1 at q = (1/3, 0, 0), ×2, 12 cm⁻¹, 2.1 km/s, 5.7 ps, 1.6%; branch 2 at q = (0, 1/9, 0), ×2, 17 cm⁻¹, 2.1 km/s, 4.2 ps, 1.4%. The modes nearest Γ also stand for the longer waves that the mesh misses, so their shares, and those of the lowest frequencies, depend on the mesh. The four-phonon rates are sampled at random, so the lifetime and share of a mode that is scattered mostly that way can be far off.", "It would be 20% higher without four-phonon scattering, the same with one isotope of each element, and the same by relaxation times, which treat every collision as resisting the flow. Tunnelling between modes gives 66% of it, or 0.43 W/(m K), which is left out of the shares of the heat above. Our own correction for the longest sound waves, which phono3py's mesh samples poorly, gives 4% of the conductivity. In grains of 100 nm, whose walls scatter every phonon, it is 0.64 W/(m K), or 98% as much. Of the heat in those grains, tunnelling aside, half is carried below 40 cm⁻¹ and nine tenths below 454, and the lowest three branches carry 54%. Tunnelling isn't calculated again for the mean values without four-phonon scattering, with one isotope of each element and in grains, but is held at 0.43 W/(m K).", "By the fitted force constants, the lowest optical mode at Γ is 32 cm⁻¹, with 44% of its kinetic energy on Te, 30% on F (14% on F5) and 26% on Ba; and the lowest mode of the waves that double the cell, at q = (1, 0, 1/2), is 26 cm⁻¹, with 47% of its kinetic energy on Te, 31% on F and 22% on Ba. Under 40 cm⁻¹ the fit can be off by tens of cm⁻¹, and can hide a weak instability.", "At 600 K its phonons are strongly damped. Heat then also shifts their frequencies, which is left out, and can change the value by a third or more.", "A separate calculation of its harmonic spectrum, by frozen waves, found no imaginary mode at its own wavevectors."]}, "run_times": {"this_property": ["Drawing of randomly displaced supercells: 3 s on 4 vCPUs (AMD EPYC).", "r²SCAN+rVV10 single point, 74 runs: from 9 s (78 atoms, 4 k-points) to 59 s (130 atoms, 2×2×2 k-mesh) on 16 vCPUs (AMD EPYC), summing to 25 min.", "r²SCAN DFPT permittivity and Born charges with their ground state (26 atoms, 30 k-points, further k-points of its own for the field's response): 19 s on 16 vCPUs (AMD EPYC).", "phono3py and FourPhonon, phonon Boltzmann transport with three-phonon scattering and randomly sampled four-phonon processes, after a fit of force constants to given forces (26 atoms, 270 three-phonon q-points): 9.8 min on 16 vCPUs (AMD EPYC).", "Together these used 9.5 vCPU-hours."]}}